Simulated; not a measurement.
{"formula": "Ag4Bi3InS8", "space_group": "R-3m", "property": "Seebeck coefficient against doping and temperature", "of": {"carriers": "electrons"}, "method": {"name": "Boltzmann equation at a constant relaxation time, on r²SCAN's bands with spin–orbit coupling", "program": "The DFT code and BoltzTraP2 26.3.1", "known_error": "In our tests on six undoped semimetals at 300 K, it had the wrong sign in four, and missed the measured coefficients by 9 to 177 μV/K. In later tests with the DFT code on ScAs and WSi₂, whose bands overlap by over 1 eV, it had the right signs, and missed their small coefficients by up to 7 μV/K. Our only test on a doped crystal whose bands overlap by over 0.1 eV in r²SCAN was Cu₃SbSe₄, which is really a semiconductor, and there it missed measured coefficients by up to 340 μV/K."}, "notes": ["BoltzTraP2 interpolated the bands from 776 k-points that symmetry leaves distinct, and misses further points near the edges by about 5 meV.", "Each mass is that of one parabolic band with as many electrons and the same conductivity or Seebeck coefficient. Those are of the electrons alone, and count the undoped crystal's own among them.", "The values without an axis are for grains of all orientations side by side.", "While one sign of carrier conducts, the coefficient depends on how the relaxation time changes with energy, and not on its length. The second set of values has scattering in proportion to the density of states, which in doped crystals missed measurements by more, nearly always falling short, and sometimes had the wrong sign. Among undoped semimetals it had the measured sign in CoSi, NbP, NbAs, TaAs and ScAs, but on r²SCAN's bands not in Fe₂VAl.", "Doping only moves the Fermi level in the static crystal's bands, which is crude at 10²¹ per cm³. Phonon drag and polarons are left out, and whether the crystal can be so doped or so heated isn't calculated.", "The remaining notes are on the crystal's structure and ground state.", "r²SCAN puts Cu's and Ag's filled d levels too high, so such a compound's gap is typically 0.6 to 1.1 eV too narrow, and can close."], "caution": "Some of these results are doubtful; see the notes after them.", "structure": {"cell": {"a": 7.938, "c": 19.074}, "sites": [["Ag", "3a", 0, 0, 0], ["Ag", "9e", 0.5, 0, 0], ["Bi", "9d", 0.5, 0, 0.5], ["In", "3b", 0, 0, 0.5], ["S", "6c", 0, 0, 0.2526], ["S", "18h", 0.1592, 0.8408, 0.5831]], "relaxed_in": "r²SCAN", "starting_structure": "a calculated one from the Alexandria database"}, "values": {"net_doping_per_cm3": [1e+18, 1e+19, 1e+20, 1e+21], "seebeck_coefficient_microvolt_per_K": {"300 K": [41, 38, -16, null], "600 K": [50, 45, -10, null], "900 K": [51, 46, 0, null]}, "seebeck_coefficient_with_scattering_by_density_of_states_microvolt_per_K": {"300 K": [-85, -86, -44, null], "600 K": [-86, -84, -55, null], "900 K": [-74, -72, -55, null]}, "seebeck_coefficient_by_axis_microvolt_per_K": {"a": {"300 K": [41, 38, -15, null], "600 K": [49, 44, -10, null], "900 K": [50, 46, 0, null]}, "c": {"300 K": [40, 37, -18, null], "600 K": [52, 47, -11, null], "900 K": [52, 48, 0, null]}}, "conductivity_over_relaxation_time_1e18_per_ohm_m_s": {"300 K": [13, 13, 12, null], "600 K": [15, 15, 15, null], "900 K": [19, 19, 19, null]}, "conductivity_over_relaxation_time_by_axis_1e18_per_ohm_m_s": {"a": {"300 K": [14, 14, 13, null], "600 K": [16, 16, 16, null], "900 K": [20, 20, 20, null]}, "c": {"300 K": [11, 11, 10, null], "600 K": [13, 13, 13, null], "900 K": [17, 17, 17, null]}}, "undoped_seebeck_coefficient_microvolt_per_K": {"300 K": 41, "600 K": 50, "900 K": 51}, "undoped_seebeck_coefficient_with_scattering_by_density_of_states_microvolt_per_K": {"300 K": -85, "600 K": -86, "900 K": -74}, "undoped_seebeck_coefficient_by_axis_microvolt_per_K": {"a": {"300 K": 41, "600 K": 49, "900 K": 51}, "c": {"300 K": 41, "600 K": 52, "900 K": 53}}, "undoped_conductivity_over_relaxation_time_1e18_per_ohm_m_s": {"300 K": 13, "600 K": 15, "900 K": 19}, "undoped_conductivity_over_relaxation_time_by_axis_1e18_per_ohm_m_s": {"a": {"300 K": 14, "600 K": 16, "900 K": 20}, "c": {"300 K": 11, "600 K": 13, "900 K": 17}}, "undoped_carriers_of_each_sign_per_cm3": {"300 K": 7e+19, "600 K": 9e+19, "900 K": 1.2e+20}, "fermi_level_above_the_conduction_band_bottom_eV": {"300 K": [0.26, 0.26, 0.34, null], "600 K": [0.3, 0.3, 0.37, null], "900 K": [0.34, 0.35, 0.41, null]}, "conductivity_mass_in_electron_masses": {"300 K": [0.25, 0.25, 0.26, null], "600 K": [0.26, 0.26, 0.27, null], "900 K": [0.27, 0.27, 0.28, null]}, "seebeck_mass_in_electron_masses": {"300 K": [0.24, 0.24, 0.24, null], "600 K": [0.24, 0.24, 0.24, null], "900 K": [0.24, 0.24, 0.24, null]}, "highest_power_factor_over_relaxation_time_1e10_W_per_m_K2_s": {"300 K": 0.99, "600 K": 2.9, "900 K": 5.7}, "doping_at_that_power_factor_per_cm3": {"300 K": 2e+20, "600 K": 2e+20, "900 K": 5e+20}, "seebeck_coefficient_at_that_power_factor_microvolt_per_K": {"300 K": -24, "600 K": -36, "900 K": -39}, "overlap_of_these_bands_eV": 0.3}, "ground_state": {"method": "r²SCAN", "program": "dft", "energy_above_hull_meV_per_atom": 28, "magnetic_order": "none"}, "notes_on_the_results": {"notes": ["The undoped crystal's own electrons and holes change the coefficient by 10 μV/K or more up to 10²⁰ per cm³ at 300 K, up to 10²⁰ at 600 K and up to 10²⁰ at 900 K, and the second set's often at heavier doping and lower temperature too. Those values, of which some even have their sign reversed, hang on the overlap, and on giving electrons and holes the same relaxation time. r²SCAN can close a real gap. HSE06 gives these bands a gap of 0.06 eV.", "The bands have an overlap of 0.30 eV, against an overlap of 0.29 eV without spin–orbit coupling. A narrow gap or an overlap can change much with the method, and these results with it.", "Within 0.3 eV of their bottom, the conduction bands have minima at Γ (one valley).", "If the real crystal has a gap, even HSE06 may leave it too narrow or closed, since the structure was relaxed without one, which can move the bonds that set it.", "The undoped values hang on the overlap, and the coefficient above all on the assumption that electrons and holes have the same relaxation time. At 300, 600 and 900 K the two sets disagree even in its sign, so the bands alone don't settle it.", "A null Seebeck coefficient at one doping is where the Fermi level would lie over 0.5 eV beyond the overlap, which wasn't calculated.", "The highest power factor is sought among the dopings of 10¹⁷ to 10²¹ per cm³ that give the coefficient the carriers' own sign, and leave the Fermi level within 0.5 eV of the overlap. At 900 K it is still rising at one of those limits. At 300, 600 and 900 K its coefficient is under 100 μV/K in size, so the carriers' own conduction of heat would leave a poor thermoelectric.", "The remaining notes are on the crystal's structure and ground state.", "The crystal's relaxation began in space group C2/m with 16 atoms in the primitive cell, and ended within 0.03 Å of the higher symmetry of space group R-3m."]}, "run_times": {"this_property": ["r²SCAN+SOC single point with band energies, 7 runs (16 atoms, 162 k-points): from 1.7 min (bands at 37 k-points) to 3.7 min (bands at 135 k-points) on 16 vCPUs (Intel Xeon), summing to 17 min.", "BoltzTraP2, band interpolation and Boltzmann transport (16 atoms, 12 bands, 776 irreducible k-points): 27 s on 4 vCPUs (AMD EPYC).", "BoltzTraP2, band interpolation and search for valleys (16 atoms, 12 bands, 776 irreducible k-points): 22 s on 4 vCPUs (AMD EPYC).", "Together these used 4.7 vCPU-hours."]}}